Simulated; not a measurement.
{"formula": "LaCuS2", "space_group": "P2_1/c", "property": "point defect", "of": {"defect": "S vacancy", "site": ["S", "4e", 0.4156, 0.1173, 0.725]}, "method": {"name": "r²SCAN supercell at one k-point, searched from several starting structures in PBEsol, corrected for its size, and set against HSE06's band edges", "program": "VASP 6.6.1, with our DFT code for the band edges and the permittivity, and pydefect 0.10.1 for the correction", "known_error": "Seven anion vacancies' levels were 0.6 eV from measured ones on average; formation energies were 0.5 eV off for Schottky and Frenkel pairs, nearly all in halides, and a like calculation of neutral oxygen vacancies was 0.8 eV off."}, "notes": ["The remaining notes are on the crystal's structure and ground state.", "A real form can lie above another if it is made at high pressure or temperature. DFT can also misrank two forms, as r²SCAN puts rutile above anatase, and hcp Co above bcc.", "r²SCAN puts Cu's and Ag's filled d levels too high, so such a compound's gap is typically 0.6 to 1.1 eV too narrow, and can close."], "caution": "Some of these results are doubtful; see the notes after them.", "values": {"host_band_gap_eV": 2.19, "stable_charges": [2, 0, -1, -2], "further_charges_may_be_stable": true, "transition_levels": [{"charges": "+2/0", "above_valence_band_eV": 1.17, "below_conduction_band_eV": 1.03}, {"charges": "0/-1", "above_valence_band_eV": 1.84, "below_conduction_band_eV": 0.35}, {"charges": "-1/-2", "above_valence_band_eV": 1.99, "below_conduction_band_eV": 0.2}], "formation_energy_with_fermi_level_at_valence_band_top_eV": {"+2": 0.47, "+1": 1.7, "0": 2.81, "-1": 4.65, "-2": 6.64}, "formation_energy_with_fermi_level_in_mid_gap_eV": 2.67, "growth_for_these_energies": {"favours_the_defect": "most", "chemical_potentials_from_elements_at_0_K_eV": {"S": -0.97}, "in_equilibrium_with": ["elemental Cu", "solid La₂S₃ from the Materials Project"]}, "opposite_growth": {"chemical_potentials_from_elements_at_0_K_eV": {"S": -0.29}, "in_equilibrium_with": ["solid La₂CuS₄ from the Materials Project", "solid CuS from the Materials Project"], "adds_to_formation_energy_eV": 0.68}, "unpaired_electrons": {"+2": 0, "0": 0, "-1": 1, "-2": 0}, "capture_of_a_carrier": {"charge_before": 0, "captures": "hole", "zero_phonon_line_eV": 1.11, "relaxation_energy_eV": 0.54, "mean_phonon_energy_meV": null, "huang_rhys_factor": null, "classical_barrier_to_nonradiative_capture_eV": null, "emission_peak_if_radiative_eV": 0.56, "emission_width_at_300_K_eV": 0.4}}, "structure": {"cell": {"a": 6.618, "b": 7.311, "c": 6.929, "beta": 98.05}, "sites": [["La", "4e", 0.1898, 0.0534, 0.301], ["Cu", "4e", 0.4258, 0.6608, 0.4496], ["S", "4e", 0.092, 0.7261, 0.4984], ["S", "4e", 0.4156, 0.1173, 0.725]], "relaxed_in": "r²SCAN", "starting_structure": "a measured one from the Crystallography Open Database"}, "ground_state": {"method": "r²SCAN", "program": "our DFT code", "energy_above_hull_meV_per_atom": 12, "magnetic_order": "none"}, "notes_on_the_results": {"notes": ["Charges from +2 to −2 were calculated, in a supercell of 48 atoms whose images lie 9.9 Å apart. There, at one mean-value k-point, away from Γ, VASP relaxed 13 defect structures with PBEsol, and then, with r²SCAN, the best at each charge that the defect held. A relaxation stops, often at its first step in the second functional, once it is predicted to gain under 4 meV more in the first or 8 meV in the second, and that gain is counted. One that runs out of steps may have up to 50 meV left. The size correction (after Kumagai and Oba) uses a static permittivity of 16.2 to 20.0 by axis. Of two sites it is on the one that is lowest at a charge of +2, by 0.12 eV in PBEsol. Its other charges were started only there, and on another site its levels may differ.", "Aligned by the mean electrostatic potential, HSE06's valence-band top lies 0.55 eV below r²SCAN's, and its conduction-band bottom 0.10 eV above r²SCAN's, whose gap is 1.55 eV with the supercell's settings. Unless it is said below, a deep level stays put while those edges move, so its depth changes by that edge's shift.", "The level (+2/0) takes more than one electron at once, but there the charge +1 lies 0.06 eV higher, so near that a negative U isn't shown.", "At a charge of +2, one Cu atom nearby moves 1.3 Å away from the site, and then has 4 S at 2.25 to 2.43 Å. At a charge of 0, its 3 nearest Cu (at first 2.36 to 2.56 Å away) move by up to 0.3 Å outwards and 0.4 Å inwards. At a charge of −1, with one unpaired electron and 55% of the atoms' spin on one Cu and three La, its 3 nearest Cu (at first 2.36 to 2.56 Å away) move by up to 0.3 Å inwards. At a charge of −2, its 3 nearest Cu (at first 2.36 to 2.56 Å away) move about 0.2 Å inwards.", "At a charge of 0 the defect can capture a hole from the valence-band top, which frees 1.11 eV. The atoms then rearrange, by 15.2 amu^½ Å in mass-weighted distance, and give 0.54 eV to phonons, so the emission peaks at 0.56 eV. Of that relaxation, 0.10 eV is the correction for the cell's size, mostly for the ions' polarisation beyond it. The motion and its forces are only those within the cell. An atom moves by 1.5 Å or more, so that distance is too long if a like site lies nearer. By the forces that set off that motion, the phonons' mean energy is 14 meV, and so the Huang–Rhys factor is 39. That makes the band 0.21 eV wide at half its height in the cold, and 0.40 eV at 300 K. The two states' parabolas cross 0.15 eV up, which is the classical barrier to capture without light. Any error in HSE06's gap passes into these energies. This capture is at the level (+1/0), 1.11 eV above the valence-band top and 1.09 eV below the conduction-band bottom. That isn't among the levels above, since the state at a charge of +1 misses being stable by 0.06 eV where it comes nearest. In that state, with one unpaired electron and 64% of the atoms' spin on one Cu and three La, one Cu atom nearby moves 1.3 Å away from the site, and then has 4 S at 2.25 to 2.42 Å. One pair of parabolas doesn't describe so long a move, so the phonons' energy, the Huang–Rhys factor and the barrier can't be trusted. In our tests in GaN, this method's emission peaks were 0.15 to 0.9 eV too low.", "Much of the conduction-band bottom lies on La, whose 4f levels r²SCAN misplaces, so the defect's levels are less sure than usual. That near the conduction-band bottom, and at so high a charge, (−1/−2) may not lie in the gap at all, given the error of the correction for the cell's size.", "The charge −1 is stable by only 0.07 eV, which is within this method's error, so it may not be stable at all. Only the nearest neighbours are listed, so longer bonds may be left out.", "The remaining notes are on the crystal's structure and ground state.", "The crystal lies 12 meV per atom above another structure of this formula, one from our own calculations in space group Pnma."]}, "run_times": {"this_property": ["Our DFT code, r²SCAN single point (16 atoms, 36 k-points): 17 s on 4 vCPUs (AMD EPYC).", "Our DFT code, HSE06 single point (16 atoms, 36 k-points): 2.6 min on 16 vCPUs (AMD EPYC).", "Our DFT code, r²SCAN single point with band energies (16 atoms, 60 k-points, bands at 4 k-points): 18 s on 4 vCPUs (AMD EPYC).", "Our DFT code, r²SCAN DFPT Γ-point phonons, permittivity and Born charges with their ground state (16 atoms, 48 k-points, 5×5×5 k-mesh for the density and further k-points of its own for the field's response): 2.1 min on 16 vCPUs (AMD EPYC).", "pydefect, finite-size charge corrections, 16 runs: 2 to 3 s each on 4 vCPUs, summing to 33 s.", "Its runs, timed or not, include those on the perfect crystal, and any on an element, but not those behind its hull of competing phases."]}}